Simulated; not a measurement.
{"material": "amorphous SiO₂/largely crystalline HfO₂ with an oxide layer of 50% Ga and 50% In", "family": "dipole layers between amorphous silica and largely crystalline hafnia", "design": {"dopant": "Ga", "codopant": "In", "share": 50}, "added_cations_1e14_per_cm2": {"Ga": 3.63, "In": 3.63}, "method": "Learned potentials made this structure. NEP89 quenched the two films, and PET-MAD relaxed them, and then, with every mass set to 25 u, melted the middle of the stack at 5000 K, held it at 3200 K for 4.5 ps, cooled it to 1400 K in 9 ps and then to 100 K, and relaxed it. r²SCAN at 500 eV (PAW, Γ point, dipole correction) then relaxed it for up to 12 steps, towards 0.12 eV/Å. Atoms tagged 0 stayed where the potentials put them, and those tagged 2 moved as one body. The undoped stacks' and crystalline oxides' values were calculated beforehand in the DFT code, with the same PAW files. A threshold shift is the vacuum step of a blank, which is the same stack with a layer of HfO₂, less this stack's.", "check_against_measurements": "This method missed its check: for six elements, differences between mean shifts were 0.32 V off, where 0.25 was allowed and predicting no change gives 0.44. That supports a large change's direction, and not its size. The other quantities are unchecked. No measured shift was compared for Ga. No measured shift was compared for In.", "limits": "There is no silicon channel, gate metal or fixed charge, and the layer was put at the interface by hand. The potentials have no explicit long-range electrostatics. PET-MAD's energies favour large dipoles more than r²SCAN's do, so it probably exaggerates differences between layers. The slab's free faces can set its gap. The melt's height is fixed by an assumed volume for each oxide, which the added thickness mostly repeats.", "note": "This is one small glass. Its step scatters from glass to glass by 0.6 to 1.2 V, depending on the layer, so only the mean of many is a prediction. A state's shares are as the DFT code divides it among the atoms, and another division would give other shares.", "zero_of_the_shifts": "The blank only adds HfO₂ to HfO₂, which should shift nothing, yet its vacuum step lies 0.26 ± 0.05 V from that of the stack with no layer, for an unknown cause. So the zero of these shifts is unsure by about that much, and those from the blank were mostly more negative than the measured ones. This layer's mean shift is negative from the blank and positive from the stack with no layer, so the calculation doesn't show which way it moves a threshold.", "threshold_shift_of_all_cells_V": {"mean": -0.091, "standard_error": 0.069, "cells": 128, "mean_from_the_stack_with_no_layer": 0.173}, "r2SCAN": {"vacuum_step_hafnia_less_silica_eV": -0.979, "slab_gap_eV": 3.464, "highest_filled_state_shares": {"Si": 0.0, "O": 0.95, "Hf": 0.01, "In": 0.01, "Ga": 0.02}, "lowest_empty_state_shares": {"Si": 0.04, "O": 0.59, "Hf": 0.09, "In": 0.21, "Ga": 0.08}, "threshold_shift_V": -0.565, "largest_force_left_eV_per_angstrom": 0.118, "dopants": {"Ga": {"effective_coordination_number": 4.06, "oxygen_bond_angstrom": 1.868, "share_of_its_oxygens_on_Si": 0.0, "share_of_its_oxygens_on_Hf": 0.87}, "In": {"effective_coordination_number": 4.19, "oxygen_bond_angstrom": 2.082, "share_of_its_oxygens_on_Si": 0.17, "share_of_its_oxygens_on_Hf": 0.78}}, "Si_O_Si_bridges": 46, "oxygens_on_one_Si": 4, "O_O_bonds": 0}, "structure_from_the_learned_potentials": {"cell_angstrom": [10.5, 10.5, 29.0], "elements": "Si O Si Si Si O O O O Si O O Si O O O O O Si O O Si O O Si Si O Si O Si O O O O Si O O Si O Si O O O Si Si O Si Si Si O Si O O O Si O O O O O O O O Si O O O O O Si O O Hf O Hf O O O O O O Hf O O O Hf Hf O Hf O O Hf Hf Hf O O Hf O Hf O O Hf Hf Hf O Hf O O O Hf O O Hf Hf Hf O O O O O O Hf O O Hf O O O O O O O O O O Hf O O Hf Hf O O O O In O Ga O O O O O Ga Ga In Ga O In O O In O O O", "tags": "00001001110001000001110011011001110110111000011011000011100110111100100022121212221221212222211121112112212222112212212112211122222111111211111111111111111111111111", "positions_angstrom": [[8.664, 9.329, 6.339], [10.185, 8.838, 6.278], [7.684, 6.596, 6.192], [7.259, 2.282, 8.618], [7.876, 8.827, 11.744], [2.057, 10.131, 6.26], [5.978, 1.662, 7.825], [2.495, 2.206, 10.642], [4.386, 7.279, 12.04], [2.854, 2.417, 9.108], [9.453, 3.037, 5.346], [3.985, 9.291, 7.736], [4.941, 5.082, 6.366], [10.09, 10.246, 9.664], [10.035, 4.465, 7.595], [1.264, 8.725, 8.324], [8.048, 9.364, 7.859], [1.68, 3.224, 8.392], [7.469, 8.053, 8.659], [3.675, 9.693, 12.664], [3.522, 7.322, 9.559], [2.235, 10.277, 12.19], [6.226, 5.941, 5.849], [8.746, 0.332, 5.729], [5.273, 4.355, 9.262], [3.724, 6.376, 10.868], [8.416, 2.32, 7.503], [9.095, 0.723, 10.516], [4.27, 3.131, 9.192], [5.539, 1.998, 6.279], [4.389, 0.881, 6.008], [10.166, 5.523, 12.453], [0.504, 8.02, 10.896], [7.803, 1.297, 9.745], [3.386, 0.126, 7.05], [4.043, 3.284, 12.591], [0.454, 4.823, 10.049], [2.026, 5.938, 6.213], [8.404, 10.36, 11.709], [4.856, 8.837, 11.926], [6.776, 3.72, 9.254], [6.88, 1.986, 5.356], [7.811, 8.13, 5.591], [4.512, 8.522, 9.037], [0.859, 4.606, 8.509], [9.934, 1.905, 11.191], [2.661, 2.686, 12.161], [1.22, 8.806, 6.703], [0.898, 4.989, 11.601], [4.892, 5.252, 10.573], [9.922, 4.499, 5.966], [8.8, 5.603, 5.57], [1.813, 5.718, 7.814], [5.887, 7.891, 8.518], [0.173, 8.22, 12.518], [0.213, 4.876, 15.395], [6.398, 8.872, 12.431], [4.932, 5.23, 7.969], [3.539, 5.602, 5.747], [2.088, 10.016, 10.579], [2.168, 1.278, 12.87], [0.9, 5.006, 5.449], [4.864, 9.374, 10.378], [0.856, 9.227, 9.818], [7.84, 8.169, 10.241], [9.038, 8.118, 12.641], [4.967, 3.49, 6.055], [1.839, 7.519, 5.96], [0.771, 9.772, 12.755], [8.409, 1.913, 5.932], [7.998, 6.759, 7.807], [3.024, 1.074, 8.293], [6.286, 5.288, 22.129], [7.397, 3.538, 21.838], [0.411, 0.065, 19.299], [10.119, 0.036, 21.641], [0.422, 6.541, 17.715], [7.728, 1.789, 23.652], [7.549, 5.149, 16.03], [4.919, 1.786, 23.604], [10.118, 3.531, 21.636], [3.621, 0.035, 23.227], [0.603, 8.672, 19.928], [2.149, 0.035, 21.835], [7.399, 0.04, 21.839], [0.579, 7.166, 15.669], [1.034, 1.785, 22.118], [3.958, 4.372, 17.909], [1.036, 8.785, 22.12], [2.477, 8.786, 23.65], [2.476, 1.788, 23.643], [8.874, 3.535, 23.225], [1.036, 5.284, 22.118], [9.3, 10.475, 16.45], [6.176, 1.7, 19.988], [5.94, 5.286, 20.009], [6.286, 8.79, 22.127], [9.137, 6.966, 15.186], [10.111, 6.969, 19.501], [8.846, 3.718, 19.178], [4.87, 0.038, 21.644], [2.229, 5.57, 18.042], [8.916, 5.283, 14.06], [8.873, 0.038, 23.227], [7.73, 5.286, 23.654], [0.208, 2.989, 16.031], [10.171, 1.786, 23.597], [4.92, 5.287, 23.603], [2.148, 7.035, 21.836], [6.283, 1.789, 22.128], [4.716, 5.586, 14.994], [2.616, 6.735, 16.376], [3.622, 7.034, 23.228], [3.619, 3.535, 23.227], [5.149, 7.015, 19.398], [10.116, 7.034, 21.637], [4.92, 8.785, 23.6], [3.248, 6.762, 19.205], [2.477, 5.285, 23.649], [8.798, 2.249, 16.718], [6.293, 3.204, 17.879], [8.876, 7.036, 23.228], [7.73, 8.792, 23.654], [1.128, 3.65, 17.98], [2.333, 1.922, 17.829], [6.014, 3.181, 15.004], [4.868, 7.036, 21.644], [10.172, 5.284, 23.593], [4.868, 3.536, 21.645], [2.149, 3.537, 21.832], [10.172, 8.781, 23.596], [4.989, 8.776, 15.35], [2.6, 10.479, 18.771], [3.691, 2.113, 19.373], [0.881, 1.896, 19.993], [4.588, 0.165, 19.39], [0.851, 5.299, 19.965], [7.398, 7.039, 21.844], [5.114, 3.48, 19.464], [5.725, 4.559, 16.488], [8.305, 7.056, 18.903], [5.614, 8.88, 19.879], [10.368, 1.118, 14.995], [7.248, 5.278, 13.052], [7.893, 2.03, 18.664], [0.57, 1.014, 17.48], [7.633, 2.347, 15.216], [0.96, 7.467, 13.693], [9.01, 0.187, 18.597], [5.359, 0.229, 17.62], [0.072, 8.962, 16.344], [7.439, 0.526, 15.284], [0.034, 3.582, 19.644], [6.164, 9.89, 16.176], [10.315, 1.718, 13.113], [4.359, 7.2, 15.859], [1.327, 3.61, 12.446], [5.45, 4.502, 13.341], [5.588, 6.675, 17.371], [7.746, 9.063, 16.71], [7.85, 7.03, 16.894], [2.164, 2.478, 15.963], [2.366, 5.732, 11.445], [9.007, 3.175, 14.195]]}, "structure_after_r2SCAN": {"cell_angstrom": [10.5, 10.5, 29.0], "elements": "Si O Si Si Si O O O O Si O O Si O O O O O Si O O Si O O Si Si O Si O Si O O O O Si O O Si O Si O O O Si Si O Si Si Si O Si O O O Si O O O O O O O O Si O O O O O Si O O Hf O Hf O O O O O O Hf O O O Hf Hf O Hf O O Hf Hf Hf O O Hf O Hf O O Hf Hf Hf O Hf O O O Hf O O Hf Hf Hf O O O O O O Hf O O Hf O O O O O O O O O O Hf O O Hf Hf O O O O In O Ga O O O O O Ga Ga In Ga O In O O In O O O", "tags": "00001001110001000001110011011001110110111000011011000011100110111100100022121212221221212222211121112112212222112212212112211122222111111211111111111111111111111111", "positions_angstrom": [[8.664, 9.329, 6.339], [10.185, 8.838, 6.278], [7.684, 6.596, 6.192], [7.259, 2.282, 8.618], [7.894, 8.834, 11.733], [2.057, 10.131, 6.26], [5.978, 1.662, 7.825], [2.486, 2.186, 10.63], [4.397, 7.295, 12.031], [2.854, 2.417, 9.107], [9.453, 3.037, 5.346], [3.985, 9.291, 7.736], [4.941, 5.082, 6.366], [10.091, 10.247, 9.621], [10.035, 4.465, 7.595], [1.264, 8.725, 8.324], [8.048, 9.364, 7.859], [1.68, 3.224, 8.392], [7.469, 8.053, 8.659], [3.682, 9.707, 12.652], [3.529, 7.32, 9.552], [2.233, 10.272, 12.179], [6.226, 5.941, 5.849], [8.746, 0.332, 5.729], [5.277, 4.357, 9.262], [3.74, 6.385, 10.863], [8.416, 2.32, 7.503], [9.099, 0.72, 10.472], [4.264, 3.141, 9.2], [5.539, 1.998, 6.279], [4.389, 0.881, 6.008], [10.197, 5.566, 12.421], [0.491, 8.015, 10.858], [7.782, 1.273, 9.73], [3.386, 0.126, 7.05], [4.054, 3.266, 12.544], [0.463, 4.835, 10.041], [2.026, 5.938, 6.213], [8.442, 10.362, 11.687], [4.867, 8.853, 11.923], [6.778, 3.719, 9.25], [6.88, 1.986, 5.356], [7.811, 8.13, 5.591], [4.512, 8.522, 9.037], [0.859, 4.606, 8.509], [9.935, 1.924, 11.106], [2.661, 2.678, 12.145], [1.22, 8.806, 6.703], [0.92, 4.999, 11.587], [4.918, 5.264, 10.574], [9.922, 4.499, 5.966], [8.8, 5.603, 5.57], [1.813, 5.718, 7.814], [5.887, 7.891, 8.518], [0.181, 8.208, 12.48], [0.251, 4.852, 15.302], [6.415, 8.897, 12.413], [4.932, 5.23, 7.969], [3.539, 5.602, 5.747], [2.092, 10.007, 10.566], [2.161, 1.273, 12.85], [0.9, 5.006, 5.449], [4.867, 9.379, 10.371], [0.854, 9.232, 9.808], [7.85, 8.174, 10.234], [9.048, 8.117, 12.625], [4.967, 3.49, 6.055], [1.839, 7.519, 5.96], [0.759, 9.769, 12.713], [8.409, 1.913, 5.932], [7.998, 6.759, 7.807], [3.024, 1.074, 8.293], [6.378, 5.267, 22.001], [7.49, 3.517, 21.711], [0.502, 0.041, 19.172], [10.211, 0.015, 21.513], [0.507, 6.517, 17.611], [7.82, 1.768, 23.525], [7.612, 5.136, 15.905], [5.011, 1.765, 23.477], [10.21, 3.51, 21.509], [3.714, 0.014, 23.1], [0.678, 8.645, 19.799], [2.242, 0.014, 21.708], [7.491, 0.019, 21.712], [0.639, 7.172, 15.598], [1.126, 1.764, 21.99], [4.04, 4.358, 17.788], [1.128, 8.764, 21.993], [2.57, 8.766, 23.523], [2.569, 1.767, 23.516], [8.966, 3.515, 23.098], [1.128, 5.263, 21.991], [9.355, 10.468, 16.346], [6.262, 1.682, 19.852], [6.023, 5.264, 19.884], [6.379, 8.769, 21.999], [9.207, 6.967, 15.117], [10.183, 6.944, 19.39], [8.956, 3.727, 19.037], [4.962, 0.017, 21.517], [2.314, 5.555, 17.924], [8.928, 5.272, 14.01], [8.965, 0.017, 23.1], [7.822, 5.266, 23.527], [0.284, 2.98, 15.951], [10.264, 1.766, 23.47], [5.012, 5.266, 23.476], [2.24, 7.014, 21.709], [6.376, 1.768, 22.0], [4.75, 5.555, 14.884], [2.688, 6.722, 16.268], [3.714, 7.014, 23.101], [3.712, 3.514, 23.1], [5.232, 6.992, 19.285], [10.209, 7.014, 21.509], [5.012, 8.764, 23.473], [3.337, 6.743, 19.078], [2.569, 5.264, 23.522], [8.853, 2.226, 16.608], [6.376, 3.195, 17.756], [8.968, 7.015, 23.101], [7.822, 8.771, 23.527], [1.216, 3.616, 17.864], [2.436, 1.872, 17.678], [6.057, 3.159, 14.892], [4.961, 7.015, 21.516], [10.264, 5.263, 23.466], [4.961, 3.515, 21.518], [2.241, 3.516, 21.705], [10.264, 8.76, 23.469], [5.074, 8.744, 15.21], [2.682, 10.447, 18.642], [3.772, 2.088, 19.242], [0.972, 1.871, 19.868], [4.672, 0.144, 19.261], [0.955, 5.277, 19.84], [7.49, 7.018, 21.716], [5.186, 3.462, 19.334], [5.788, 4.538, 16.365], [8.384, 7.057, 18.79], [5.689, 8.861, 19.744], [10.421, 1.108, 14.897], [7.278, 5.297, 12.965], [7.985, 2.036, 18.555], [0.658, 1.011, 17.355], [7.676, 2.325, 15.114], [1.025, 7.469, 13.622], [9.1, 0.183, 18.482], [5.388, 0.211, 17.469], [0.141, 8.967, 16.267], [7.5, 0.508, 15.149], [0.134, 3.562, 19.537], [6.228, 9.882, 16.038], [10.297, 1.721, 13.029], [4.426, 7.179, 15.73], [1.33, 3.611, 12.42], [5.492, 4.49, 13.23], [5.651, 6.661, 17.244], [7.8, 9.063, 16.609], [7.899, 7.028, 16.796], [2.24, 2.485, 15.83], [2.39, 5.729, 11.426], [9.011, 3.169, 14.076]]}, "run_times": ["melt and quench of 2 cells with the learned potential PET-MAD, 64 runs (164 atoms): 2,065 to 4,685 s each on 4 vCPUs (AMD EPYC, Intel Xeon).", "r²SCAN relaxation, 128 runs (164 atoms): 97 to 764 s each on 16 vCPUs (AMD EPYC, Intel Xeon).", "HSE06 single point, 4 runs (164 atoms): 404 to 773 s each on 16 vCPUs (AMD EPYC, Intel Xeon)."]}